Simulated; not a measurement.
{"formula": "Ba2AgTeO6", "space_group": "Fm-3m", "property": "band gap", "method": {"name": "HSE06, without phonons or spin–orbit coupling", "program": "dft", "known_error": "In our tests HSE06 and r²SCAN disagreed on which magnets are half-metals, as on Co₂MnSi and Co₂FeSi, and we have no test of one spin's gap against measurement."}, "notes": ["HSE06 exaggerates a metal's splitting of the spins, and can make a half-metal of one that really has no such gap, or no moments.", "The calculation keeps the crystal's symmetry, so it could miss a gap that needs orbitals or charges to order, or atoms to pair.", "The remaining notes are on the crystal's structure and ground state.", "Without a U, r²SCAN can turn an insulating oxide or halide with moments into a metal.", "r²SCAN can give a metal moments that are too large, or that the real one lacks, and can choose the wrong order."], "caution": "Some of these results are doubtful; see the notes after them.", "values": {"band_gap_eV": 0.0, "gap_of_one_spin_eV": 2.8, "sizes_of_the_largest_moments_within_atomic_spheres_μB": {"Ag": 0.48}}, "structure": {"cell": {"a": 8.353}, "sites": [["Ag", "4a", 0, 0, 0], ["Ba", "8c", 0.25, 0.25, 0.25], ["Te", "4b", 0.5, 0.5, 0.5], ["O", "24e", 0.2681, 0, 0]], "relaxed_in": "r²SCAN", "starting_structure": "a calculated one from the Alexandria database"}, "ground_state": {"method": "r²SCAN", "program": "dft", "energy_above_hull_meV_per_atom": 7, "band_gap_eV": 0.0, "band_gap_with_spin_orbit_eV": 0.0, "magnetic_order": "ferromagnetic", "kind_of_order_is_decided_in_this_method": false}, "notes_on_the_results": {"notes": ["It is a half-metal in HSE06: the majority spin has a gap of 2.80 eV, with the Fermi level about 0.4 eV above the gap's lower edge.", "HSE06's result is from a start with a U on the d or f orbitals (but none in the result), which ends 10 meV per atom below the usual start, with no atom moved.", "In r²SCAN it isn't a half-metal.", "HSE06's run for the gap ends with other moments than the ground state's: the net moment per formula unit goes from 0.26 to 1.00 μB and the moment on one Ag goes from 0.12 to 0.48 μB.", "The remaining notes are on the crystal's structure and ground state.", "The crystal lies 7 meV per atom above another structure of this formula, one from our own calculations in space group I4/m.", "The magnetic order is undecided, since the lowest states are too close to rank with confidence."]}, "run_times": {"this_property": ["HSE06 single point with band energies (10 atoms, 5×5×5 k-mesh, bands at 9 k-points, spin-polarised): 28 s on 16 vCPUs (AMD EPYC).", "PBEsol+U single point (10 atoms, 16 k-points, spin-polarised): 7 s on 4 vCPUs (Intel Xeon).", "HSE06 single point (10 atoms, 5×5×5 k-mesh, spin-polarised): 36 s on 16 vCPUs (AMD EPYC).", "HSE06 single point with band energies (10 atoms, 5×5×5 k-mesh, bands at 9 k-points, spin-polarised): 4.0 min on 16 vCPUs (Intel Xeon).", "Together these used 82 vCPU-minutes."]}}